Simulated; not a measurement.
{"material": "amorphous Ge₂₉As₂₂Te₄₉", "nominal_atomic_percent": {"As": 22.0, "Ge": 29.0, "Te": 49.0}, "how_its_cells_were_made": "A learned potential (a NEP) cooled 6 melts of about 100 atoms (starting temperature 1200 K) at 0.7 K/ps, under 0.3 GPa, and another, PET-MAD, annealed them. VASP, in r²SCAN+rVV10 without spin, then relaxed each glass's atoms and volume at 0 K. The melts were cooled under a load, which was chosen to bring six trial glasses near their measured densities. So fast a quench leaves more disorder than a real glass has, and the composition may really crystallise or unmix.", "cell": "Number 1 of 6. One cell's values scatter about the glass's.", "atoms_in_the_cell": {"As": 22, "Ge": 29, "Te": 49}, "structure": {"method": "A learned potential's quench, last relaxed in r²SCAN+rVV10 by our DFT code.", "cubic_cell_side_angstrom": 14.613, "positions_angstrom": {"As": [[8.97, 2.89, 7.89], [2.67, 12.0, 7.23], [4.58, 13.33, 12.77], [0.88, 9.86, 5.31], [11.43, 14.33, 8.71], [7.94, 10.56, 12.63], [9.92, 5.99, 10.15], [0.37, 14.35, 8.65], [10.17, 11.4, 7.88], [10.86, 3.9, 9.17], [6.36, 1.82, 11.14], [9.23, 9.25, 6.78], [1.85, 2.83, 6.84], [0.73, 8.02, 3.68], [7.57, 5.33, 9.99], [1.19, 10.28, 0.53], [10.45, 1.2, 6.95], [8.94, 8.32, 12.44], [3.15, 14.09, 5.99], [13.27, 1.46, 8.9], [14.13, 9.67, 2.27], [3.12, 10.65, 2.03]], "Ge": [[3.19, 0.77, 12.44], [8.09, 1.2, 9.49], [4.74, 1.52, 1.48], [4.08, 9.26, 11.98], [5.8, 7.63, 0.52], [10.35, 7.98, 8.66], [1.58, 11.39, 11.52], [12.91, 2.24, 3.45], [12.82, 2.12, 0.96], [0.98, 0.58, 6.39], [2.36, 0.65, 9.95], [8.73, 14.21, 6.12], [14.5, 8.4, 12.17], [1.63, 3.53, 2.19], [10.08, 4.78, 2.51], [6.49, 6.21, 4.15], [3.63, 6.69, 9.25], [7.4, 13.06, 0.61], [9.47, 9.31, 1.9], [0.31, 4.1, 8.45], [11.29, 9.6, 5.45], [13.85, 14.35, 12.64], [2.82, 4.69, 5.28], [9.87, 7.12, 3.45], [13.78, 5.79, 0.15], [9.49, 13.45, 3.8], [7.02, 1.86, 2.51], [6.99, 7.42, 11.19], [3.17, 8.79, 5.92]], "Te": [[13.55, 0.06, 4.77], [10.39, 10.14, 10.18], [13.59, 12.33, 11.0], [7.88, 3.75, 12.15], [0.93, 9.24, 9.95], [7.01, 13.83, 8.12], [5.7, 7.12, 7.59], [6.76, 1.12, 4.98], [7.0, 12.41, 3.36], [12.07, 14.42, 0.01], [1.73, 7.96, 14.05], [4.94, 6.71, 12.67], [0.46, 2.92, 14.52], [7.42, 4.45, 2.11], [4.05, 3.1, 14.14], [10.54, 2.89, 4.25], [5.76, 10.17, 14.14], [6.0, 9.45, 9.89], [4.39, 4.11, 9.66], [1.48, 11.86, 3.7], [12.32, 7.41, 4.45], [2.87, 1.54, 3.32], [10.12, 0.25, 10.86], [3.93, 1.41, 7.79], [1.72, 6.23, 7.32], [14.41, 4.33, 3.87], [13.46, 2.08, 11.44], [3.52, 5.18, 1.53], [8.39, 7.13, 0.07], [9.61, 11.45, 14.49], [11.03, 11.27, 3.42], [13.37, 6.08, 12.08], [4.79, 10.9, 6.21], [12.69, 11.08, 7.05], [11.92, 5.05, 7.0], [11.29, 4.17, 0.19], [1.45, 13.99, 13.93], [12.87, 7.29, 8.32], [6.99, 14.06, 12.22], [12.43, 8.27, 0.72], [7.13, 9.64, 3.32], [3.4, 12.5, 9.73], [12.83, 10.19, 13.24], [5.44, 4.64, 6.13], [8.72, 6.14, 5.63], [4.45, 13.63, 0.82], [8.77, 0.8, 0.98], [3.41, 8.3, 3.22], [1.86, 3.47, 10.63]]}}, "density": {"method": "The volume that VASP's r²SCAN+rVV10 gave after the learned potential's quench.", "known_error": "It was about 4% under the measured density in 32 chalcogenide glasses and films.", "g_per_cm3": 5.33}, "thermal_conductivity": {"method": "Calculated by the harmonic theory of Allen and Feldman, in r²SCAN+rVV10 without spin, by our plane-wave PAW DFT code. That relaxed the cell's atoms again at its volume, to 0.003 eV/Å, and found its force constants by perturbation theory, at 300 eV and Γ. They were interpolated to 4×4×4 wavevectors. The long-ranged forces of the Born charges are left out in this cell, where the filled and empty levels at that k-point, which may be a defect's, lie within 0.5 eV, and the levels there are smeared by 0.05 eV. A mode's diffusivity sums its couplings to the others by the heat flux, and we gave that sum's delta function a Gaussian's standard deviation of 0.34 meV, which is four spacings of the lower half of the modes. The modes have Bose–Einstein statistics, and the structure is frozen at every temperature. Anharmonicity, the long free paths of sound waves, any electrons' heat and a film's interfaces are left out.", "known_error": "It usually reads low, and it failed its check on changes. For about 35 chalcogenide glasses and films at room temperature, it gave a median of about 0.75 of the measured value, and 0.6 to 1.15 for eight in ten. Most bulk selenides read about 0.7, as did Ge₂Sb₂Te₅, the best-measured film, while one laboratory's films and two Te-rich glasses mostly read high. It followed the changes among bulk Ge–Ga–Se glasses, but among like tellurides it did worse than assuming none. Other temperatures are unchecked, and many such glasses soften or crystallise below 600 K.", "at_300_k_w_per_m_k": 0.131, "along_x_y_and_z_at_300_k_w_per_m_k": [0.127, 0.124, 0.143], "by_temperature_w_per_m_k": {"100 K": 0.122, "150 K": 0.127, "200 K": 0.13, "250 K": 0.131, "300 K": 0.131, "400 K": 0.132, "500 K": 0.132, "600 K": 0.132}}, "run_times": ["r²SCAN+rVV10 relaxation, perturbation theory and Allen–Feldman sums in our DFT code (100 atoms): 1,157 s on 16 vCPUs (AMD EPYC)."]}